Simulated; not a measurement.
{"series": "Permittivity and gap: rutile TiO₂ with 1 Zn for Ti in 16 formula units, made neutral, in the lowest arrangement found, stress-free", "what_changes": "what makes it neutral", "about": "These values are gathered from the members' own records, and the series may have further members that aren't given here. A pair of members is compared in the methods that have both. The methods disagree on it if two put it in opposite orders, each by more than any stated margin, and it's otherwise too close to tell if one is within that margin. Signs are counted likewise. A percentage is null where the mean size is within the margin. Agreement between methods doesn't show that they're right.", "quantities": [{"quantity": "1000 over the mean static permittivity"}, {"quantity": "the permittivity between fields of ±1 MV/cm along the most polarisable axis", "methods_and_checks": ["DFT in VASP at 0 K, in small ordered cells, from structures that the learned potential PET-MAD proposed. Each functional has its own relaxations. Of the checks against measurements that bear on such cells, r²SCAN+rVV10 passed none and missed 1, as the members' records say. A doped cell is one arrangement in one shape of cell, either of which can decide the sign of a change."], "agreement": {"margin": 6.7, "all methods": {"on_each_pair's_order": {"agree": 19, "disagree": 0, "too_close_to_tell": 2}}}}, {"quantity": "the gap, in eV", "methods_and_checks": ["DFT in VASP at 0 K, in small ordered cells, from structures that the learned potential PET-MAD proposed. Each functional has its own relaxations, but for the hybrids and any G₀W₀, which are on the r²SCAN+rVV10 structures. Of the checks against measurements that bear on such cells, HSE06 passed 1 and missed none, as the members' records say. A doped cell is one arrangement in one shape of cell, either of which can decide the sign of a change."], "agreement": {"margin": 0.02, "all methods": {"on_each_pair's_order": {"agree": 16, "disagree": 3, "too_close_to_tell": 2}}}}]}